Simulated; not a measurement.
{"series": "Core levels after adsorption of the compounds MF4 on Ir(111), with a quarter layer of O in fcc hollows (2×2)", "what_changes": "the central atom M", "about": "These values are gathered from the members' own records, and the series may have further members that aren't given here. A pair of members is compared in the methods that have both. The methods disagree on it if two put it in opposite orders, each by more than any stated margin, and it's otherwise too close to tell if one is within that margin. Signs are counted likewise. A percentage is null where the mean size is within the margin. Agreement between methods doesn't show that they're right.", "quantities": [{"quantity": "shift of the named atom's line from the free molecule's, in eV", "methods_and_checks": ["Plane-wave PAW DFT in VASP 6.6.1, as the difference of total energies with and without a core hole, corrected on a surface for the hole's periodic images. Each functional takes the same structure, which r²SCAN+rVV10 in our DFT code relaxed, mostly from a learned potential's proposal. Each element's binding energies are tied to one measured line, so the functionals' agreement on their size shows little, and it's their changes between members that test them. The runs have a frozen core, and on our test molecules r²SCAN's 2p shifts of Al, Si, P and S were on average 6 to 7% larger than all-electron PySCF's, by up to 0.6 eV, and some metals' were off by as large a share or more. A small shift whose initial- and final-state parts nearly cancel can be off by a larger one. A member with unlike atoms of an element gives the sort that its note names. Unless the quantity names an element, that atom can be of another element from one member to the next, as the one that binds comes first. Outside metals each face has its own zero, its vacuum level, so a change of binding energy between faces includes that of their potentials, and spectra wouldn't show it as it stands. Members can differ in their site and coverage, and their own records have the known errors."], "members": [{"member": "SF4", "note": "2p3/2 of S in SF4, bonded to 4 F, and to Ir of the surface; counted from free SF4's S bonded to 4 F; its sort is unchecked against measurements", "r²SCAN": -3.29, "RPBE": -3.39, "PBEsol": -3.23}, {"member": "TiF4", "note": "2p3/2 of Ti in TiF4, bonded to 4 F, and to O of the surface; counted from free TiF4's Ti bonded to 4 F; its own record has a doubt; its sort is unchecked against measurements. The runs have no spin, and for such a Ti cases with and without spin compare poorly.", "RPBE": -5.33, "PBEsol": -5.16}]}, {"quantity": "F 1s binding energy from the Fermi level, in eV", "methods_and_checks": ["Plane-wave PAW DFT in VASP 6.6.1, as the difference of total energies with and without a core hole, corrected on a surface for the hole's periodic images. Each functional takes the same structure, which r²SCAN+rVV10 in our DFT code relaxed, mostly from a learned potential's proposal. Each element's binding energies are tied to one measured line, so the functionals' agreement on their size shows little, and it's their changes between members that test them. The runs have a frozen core, and on our test molecules r²SCAN's 2p shifts of Al, Si, P and S were on average 6 to 7% larger than all-electron PySCF's, by up to 0.6 eV, and some metals' were off by as large a share or more. A small shift whose initial- and final-state parts nearly cancel can be off by a larger one. A member with unlike atoms of an element gives the sort that its note names. Unless the quantity names an element, that atom can be of another element from one member to the next, as the one that binds comes first. Outside metals each face has its own zero, its vacuum level, so a change of binding energy between faces includes that of their potentials, and spectra wouldn't show it as it stands. Members can differ in their site and coverage, and their own records have the known errors."], "members": [{"member": "SF4", "note": "1s of F in SF4, bonded to S; the mean of 2 at 684.82 and 2 at 686.24 in r²SCAN; its sort is unchecked against measurements", "r²SCAN": 685.53, "RPBE": 685.4, "PBEsol": 685.46}, {"member": "TiF4", "note": "1s of F in TiF4, bonded to Ti, and to Ir of the surface; the mean of 1 at 683.17 and 1 at 683.63 in r²SCAN; its own record has a doubt; its sort is unchecked against measurements", "r²SCAN": 683.4, "RPBE": 683.38, "PBEsol": 683.49}], "agreement": {"margin": 0.1, "all methods": {"on_each_member's_sign": {"agree": 2, "disagree": 0}, "on_each_pair's_order": {"agree": 1, "disagree": 0}}, "RPBE against r²SCAN": {"on_each_member's_sign": {"agree": 2, "disagree": 0}, "on_each_pair's_order": {"agree": 1, "disagree": 0}, "mean_difference": -0.075, "mean_absolute_difference_as_percent_of_the_mean_size": 0.0, "mean_absolute_difference_in_changes_between_members_as_percent_of_their_mean_size": 5.2}, "PBEsol against r²SCAN": {"on_each_member's_sign": {"agree": 2, "disagree": 0}, "on_each_pair's_order": {"agree": 1, "disagree": 0}, "mean_difference": 0.01, "mean_absolute_difference_as_percent_of_the_mean_size": 0.0, "mean_absolute_difference_in_changes_between_members_as_percent_of_their_mean_size": 7.5}}}, {"quantity": "shift from the substrate's own line, of a surface atom that the species has changed, in eV", "methods_and_checks": ["Plane-wave PAW DFT in VASP 6.6.1, as the difference of total energies with and without a core hole, corrected on a surface for the hole's periodic images. Each functional takes the same structure, which r²SCAN+rVV10 in our DFT code relaxed, mostly from a learned potential's proposal. Each element's binding energies are tied to one measured line, so the functionals' agreement on their size shows little, and it's their changes between members that test them. The runs have a frozen core, and on our test molecules r²SCAN's 2p shifts of Al, Si, P and S were on average 6 to 7% larger than all-electron PySCF's, by up to 0.6 eV, and some metals' were off by as large a share or more. A small shift whose initial- and final-state parts nearly cancel can be off by a larger one. A member with unlike atoms of an element gives the sort that its note names. Unless the quantity names an element, that atom can be of another element from one member to the next, as the one that binds comes first. Outside metals each face has its own zero, its vacuum level, so a change of binding energy between faces includes that of their potentials, and spectra wouldn't show it as it stands. Members can differ in their site and coverage, and their own records have the known errors."], "members": [{"member": "SF4", "note": "4f7/2 of surface Ir bonded to 9 Ir, and to S of the species; its sort is unchecked against measurements", "r²SCAN": -0.25, "RPBE": -0.27, "PBEsol": -0.27}, {"member": "TiF4", "note": "4f7/2 of surface Ir bonded to 9 Ir, and to F of the species; its own record has a doubt; its sort is unchecked against measurements", "r²SCAN": -0.21, "RPBE": -0.21, "PBEsol": -0.2}], "agreement": {"margin": 0.1, "all methods": {"on_each_member's_sign": {"agree": 2, "disagree": 0}, "on_each_pair's_order": {"agree": 0, "disagree": 0, "too_close_to_tell": 1}}, "RPBE against r²SCAN": {"on_each_member's_sign": {"agree": 2, "disagree": 0}, "on_each_pair's_order": {"agree": 0, "disagree": 0, "too_close_to_tell": 1}, "mean_difference": -0.01, "mean_absolute_difference_as_percent_of_the_mean_size": 4.3, "mean_absolute_difference_in_changes_between_members_as_percent_of_their_mean_size": null}, "PBEsol against r²SCAN": {"on_each_member's_sign": {"agree": 2, "disagree": 0}, "on_each_pair's_order": {"agree": 0, "disagree": 0, "too_close_to_tell": 1}, "mean_difference": -0.005, "mean_absolute_difference_as_percent_of_the_mean_size": 6.5, "mean_absolute_difference_in_changes_between_members_as_percent_of_their_mean_size": null}}}]}